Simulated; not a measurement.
{"material": "amorphous Si₇₄Mg₁₉B₇ oxide", "family": "silicate glasses and oxynitrides", "design": {"base": "Si", "second": "Mg", "second_percent": 19, "third": "B", "third_percent": 7, "fourth": null, "fourth_percent": 0, "nitrogen": 0}, "nominal_atomic_percent": {"B": 2.52, "Mg": 6.85, "O": 63.96, "Si": 26.67}, "method": "One cell of this glass, which learned potentials quenched from the melt and DFT then relaxed. One cell's values scatter about the glass's. Springs kept the hot anions from pairing. So fast a quench leaves more disorder than a real glass has, and the composition may really crystallise or unmix. VASP then calculated the cells in r²SCAN+rVV10 at one k-point, without spin. A cell counts as relaxed if no force is over 0.15 eV/Å. A learned potential proposes how the ions follow a strain or a field, and directions in which it slides are pinned. That can leave one cell's modulus a fifth too high. The moduli are Voigt's averages, an upper bound. Neighbours are counted within 1.32 times the cation's usual distance to its three nearest anions, and their means are over the cations. The mean bond length averages each kind of bond's median. The formation energy is from the elements' crystals and molecules, whose runs had their own cutoff and k-meshes, with no correction. The electrons' responses are plain r²SCAN's. The spectrum is of independent electrons on a finer mesh, with the empty bands raised by HSE06's shift. Tauc's line is fitted where α is 30,000 to 200,000 per cm, and no gap is given where it ends well below the cells' lowest transitions. The index is at 633 nm, from ε∞ in a finite field, with that spectrum's dispersion.", "check_against_measurements": {"summary": "Against measurements on dense films and bulk glasses of oxides and oxynitrides, this method's mean error, and its root-mean-square error in a change, were: density 1% low and 5% (45 cases); Young's modulus 18% low and 21% (29 cases); index 1% high and 3% (34 cases); dielectric constant κ 3% low and 37% (76 cases); Tauc gap 13% low and 23% (31 cases, and 1 with no value). Over amorphous materials of all sorts, they were 1% high and 2% for 50 bond lengths, and 1% high and 13% for 53 coordination numbers. No formation energy or thermal conductivity was compared.", "properties": {"density": {"bar": "met", "least_change_taken_as_resolved": "12%"}, "Young's modulus": {"bar": "missed, with an error in a change of 21% (23% among films), against a bar of 11% and 64% for predicting no change", "least_change_taken_as_resolved": "26%"}, "refractive index": {"bar": "missed, with an error in a change of 4.1% among films, against a bar of 3.5% and 19% for predicting no change", "least_change_taken_as_resolved": "7%"}, "dielectric constant κ": {"bar": "missed, with an error in a change of 37% (45% among films), against a bar of 15% and 90% for predicting no change", "least_change_taken_as_resolved": "57%"}, "Tauc gap": {"bar": "missed, with an error in a change of 23%, against a bar of 9% and 39% for predicting no change", "least_change_taken_as_resolved": "26%"}, "mean bond length": {"bar": "missed, with an error in a change of 2.7% among films, against a bar of 2% and 22% for predicting no change", "least_change_taken_as_resolved": "4%"}, "mean coordination number": {"bar": "missed, with an error in a change of 13% (15% among films), against a bar of 10% and 69% for predicting no change", "least_change_taken_as_resolved": "17%"}}}, "atoms_in_the_cell": {"B": 2, "Mg": 7, "O": 64, "Si": 27}, "density_g_per_cm3": 2.21, "youngs_modulus_gpa": 63.778, "mean_coordination": 4.056, "mean_bond_length_angstrom": 1.694, "formation_energy_ev_per_atom": -2.922, "static_dielectric_constant": 4.485, "refractive_index": 1.473, "tauc_gap_ev": 6.727, "bulk_modulus_gpa": 32.328, "shear_modulus_gpa": 27.228, "electronic_dielectric_constant": 2.145, "hse06_gap_between_levels_at_gamma_ev": 5.835, "failures": [], "structure_from_the_learned_potential": {"cubic_cell_side_angstrom": 11.412, "positions_angstrom": {"B": [[10.382, 6.103, 10.34], [11.382, 1.152, 8.567]], "Mg": [[5.495, 5.719, 0.833], [2.031, 6.726, 9.753], [6.737, 8.311, 0.855], [5.975, 2.362, 10.759], [4.433, 7.493, 2.932], [4.589, 4.81, 5.29], [10.914, 7.724, 8.384]], "O": [[5.094, 9.962, 8.48], [7.696, 7.925, 10.412], [5.214, 9.36, 3.463], [5.326, 9.293, 6.016], [4.716, 10.066, 11.017], [7.221, 10.673, 4.977], [2.621, 10.994, 1.63], [3.189, 3.811, 4.614], [0.327, 9.255, 7.316], [9.201, 3.311, 10.929], [0.173, 0.448, 7.408], [1.754, 8.058, 5.423], [3.86, 8.903, 1.637], [2.438, 5.079, 11.147], [7.955, 5.681, 4.13], [2.75, 8.252, 10.587], [7.736, 10.467, 9.721], [9.566, 10.535, 6.309], [0.986, 1.639, 9.331], [9.273, 8.666, 8.434], [7.754, 1.704, 9.736], [9.619, 0.827, 0.138], [8.643, 4.43, 1.923], [0.057, 6.725, 9.964], [0.499, 10.396, 5.056], [5.172, 4.79, 7.049], [5.301, 6.35, 4.377], [3.764, 6.055, 1.806], [6.306, 1.615, 0.984], [7.427, 0.319, 7.409], [10.114, 1.454, 9.007], [6.461, 6.878, 2.22], [5.643, 0.717, 9.504], [2.212, 4.007, 2.131], [2.983, 9.289, 7.331], [0.339, 1.179, 1.588], [5.216, 7.499, 11.35], [2.388, 1.709, 3.042], [9.245, 3.468, 4.132], [6.925, 1.963, 3.512], [8.696, 1.354, 5.34], [8.044, 9.44, 1.493], [1.09, 6.373, 1.656], [1.439, 7.099, 7.896], [10.455, 10.405, 1.857], [3.866, 5.56, 9.197], [4.773, 7.407, 7.704], [7.552, 5.418, 11.242], [9.357, 1.257, 2.737], [9.276, 6.05, 9.426], [10.483, 5.851, 3.301], [10.149, 7.777, 1.57], [10.223, 5.515, 0.145], [6.583, 5.973, 8.894], [9.82, 9.352, 10.936], [5.033, 4.109, 11.081], [0.506, 8.289, 3.302], [3.146, 0.259, 9.534], [4.663, 2.906, 2.627], [4.836, 0.242, 2.74], [2.412, 1.741, 0.234], [3.236, 2.959, 9.572], [2.765, 9.815, 3.819], [7.232, 8.134, 4.506]], "Si": [[7.737, 6.374, 9.892], [5.124, 5.895, 8.141], [6.249, 9.411, 4.702], [3.827, 10.319, 2.622], [4.56, 8.949, 7.353], [3.661, 4.356, 10.284], [2.426, 1.619, 10.046], [3.13, 3.144, 3.196], [4.024, 8.601, 0.016], [9.161, 4.9, 3.403], [10.276, 0.572, 1.619], [2.36, 5.41, 1.396], [1.717, 8.363, 6.997], [1.369, 9.202, 4.316], [5.688, 1.626, 2.437], [4.548, 10.897, 9.666], [11.163, 10.571, 6.494], [9.275, 1.816, 10.354], [8.506, 2.023, 3.875], [9.568, 9.244, 1.157], [7.178, 0.353, 8.982], [8.222, 11.393, 6.014], [6.779, 6.73, 3.826], [8.906, 4.626, 0.382], [1.943, 1.026, 1.649], [8.691, 9.149, 9.798], [11.269, 7.049, 2.472]]}}, "structure_relaxed_by_dft": {"cubic_cell_side_angstrom": 11.404, "positions_angstrom": {"B": [[10.387, 6.112, 10.348], [11.375, 1.13, 8.572]], "Mg": [[5.498, 5.712, 0.832], [2.027, 6.718, 9.735], [6.716, 8.325, 0.856], [5.987, 2.37, 10.754], [4.41, 7.483, 2.932], [4.574, 4.813, 5.281], [10.893, 7.705, 8.381]], "O": [[5.084, 9.961, 8.471], [7.69, 7.925, 10.418], [5.214, 9.357, 3.451], [5.305, 9.29, 6.002], [4.72, 10.058, 11.01], [7.215, 10.666, 4.977], [2.644, 10.986, 1.619], [3.169, 3.822, 4.602], [0.308, 9.225, 7.298], [9.213, 3.305, 10.91], [0.19, 0.425, 7.418], [1.758, 8.046, 5.413], [3.867, 8.89, 1.626], [2.437, 5.081, 11.125], [7.948, 5.677, 4.116], [2.751, 8.25, 10.555], [7.725, 10.461, 9.73], [9.556, 10.532, 6.309], [0.972, 1.64, 9.342], [9.26, 8.665, 8.426], [7.745, 1.703, 9.738], [9.598, 0.82, 0.157], [8.647, 4.409, 1.924], [0.07, 6.745, 9.98], [0.501, 10.384, 5.052], [5.189, 4.805, 7.028], [5.288, 6.345, 4.364], [3.758, 6.053, 1.793], [6.309, 1.614, 0.984], [7.412, 0.315, 7.412], [10.1, 1.408, 9.012], [6.454, 6.881, 2.211], [5.634, 0.719, 9.514], [2.208, 3.998, 2.111], [2.964, 9.282, 7.324], [0.347, 1.167, 1.576], [5.214, 7.484, 11.328], [2.39, 1.708, 3.036], [9.248, 3.472, 4.149], [6.926, 1.985, 3.511], [8.681, 1.36, 5.35], [8.03, 9.439, 1.499], [1.083, 6.366, 1.641], [1.431, 7.075, 7.884], [10.447, 10.393, 1.874], [3.869, 5.555, 9.179], [4.767, 7.411, 7.697], [7.554, 5.409, 11.237], [9.368, 1.263, 2.754], [9.279, 6.065, 9.427], [10.484, 5.841, 3.301], [10.129, 7.767, 1.573], [10.224, 5.507, 0.153], [6.58, 5.976, 8.894], [9.815, 9.35, 10.936], [5.031, 4.106, 11.07], [0.505, 8.278, 3.298], [3.134, 0.255, 9.528], [4.665, 2.918, 2.625], [4.836, 0.256, 2.762], [2.425, 1.745, 0.232], [3.225, 2.961, 9.55], [2.767, 9.803, 3.805], [7.221, 8.124, 4.511]], "Si": [[7.736, 6.376, 9.891], [5.129, 5.903, 8.133], [6.243, 9.407, 4.698], [3.846, 10.31, 2.618], [4.545, 8.952, 7.344], [3.661, 4.352, 10.267], [2.419, 1.621, 10.034], [3.125, 3.146, 3.185], [4.021, 8.589, 0.003], [9.16, 4.893, 3.401], [10.271, 0.569, 1.628], [2.353, 5.406, 1.379], [1.705, 8.345, 6.989], [1.372, 9.193, 4.306], [5.691, 1.632, 2.44], [4.538, 10.892, 9.662], [11.154, 10.558, 6.491], [9.267, 1.8, 10.353], [8.507, 2.029, 3.885], [9.555, 9.24, 1.163], [7.166, 0.351, 8.987], [8.209, 11.388, 6.019], [6.769, 6.726, 3.815], [8.908, 4.611, 0.381], [1.952, 1.022, 1.64], [8.684, 9.146, 9.797], [11.259, 7.043, 2.462]]}}, "run_times": ["melt and quench on the learned potential PET-MAD-S 1.6 (with VASP's single points, to correct its pressure), 6 runs (97 to 100 atoms): 5,205 to 7,462 s each on 4 vCPUs (AMD EPYC).", "r²SCAN+rVV10 relaxation in VASP, 6 runs (97 to 100 atoms): 252 to 436 s each on 16 vCPUs (AMD EPYC, Intel Xeon).", "r²SCAN response to a field in VASP, 4 runs (100 atoms): 1,079 to 1,565 s each on 16 vCPUs (AMD EPYC, Intel Xeon).", "r²SCAN response to a field in VASP (again, by damped steps, as the Born charges had missed their sum rule) (100 atoms): 1,657 s on 16 vCPUs (AMD EPYC).", "r²SCAN+rVV10 force constants in VASP, 4 runs (100 atoms): 484 to 626 s each on 16 vCPUs (AMD EPYC).", "r²SCAN+rVV10 elastic constants in VASP, 6 runs (97 to 100 atoms): 598 to 1,862 s each on 16 vCPUs (AMD EPYC, Intel Xeon).", "HSE06 levels in VASP, 4 runs (100 atoms): 139 to 189 s each on 16 vCPUs (AMD EPYC, Intel Xeon).", "r²SCAN optical spectrum in VASP, 4 runs (100 atoms): 444 to 626 s each on 16 vCPUs (AMD EPYC, Intel Xeon)."]}